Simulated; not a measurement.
{"formula": "Cu2CoSnSe4", "space_group": "I-42m", "property": "effective masses", "method": {"name": "r²SCAN without spin–orbit coupling or phonons, as the bare bands' conductivity masses, averaged over each edge's carriers at 300 K", "program": "The DFT code and BoltzTraP2 26.3.1", "known_error": "We have no test on magnets, whose masses depend strongly on the functional."}, "notes": ["A carrier's mass is the harmonic mean over directions.", "The distance to the next band is the least at one k-point, among the states within 0.1 eV of the edge.", "The masses are averaged over magnetic domains.", "Spin–orbit coupling on its heavy atoms can change the masses markedly.", "The moments are held in their order, which a real crystal may have lost at 300 K. Another order, even of nearly the same energy, can halve or double a heavy mass.", "The remaining notes are on the crystal's structure and ground state.", "r²SCAN can choose the wrong magnetic order, or give one to a crystal that really has none."], "caution": "Some of these results are doubtful; see the notes after them.", "values": {"electron_mass_mₑ": 0.8, "electron_masses_by_direction_mₑ": {"in the ab plane": 0.62, "along c": 1.9}, "electron_density_of_states_mass_mₑ": 1.4, "effective_density_of_conduction_states_at_300_K_per_cm3": 4.4e+19, "distance_to_the_next_conduction_band_of_its_spin_eV": 0.42, "hole_mass_mₑ": 0.72, "hole_masses_by_direction_mₑ": {"in the ab plane": 0.89, "along c": 0.53}, "hole_density_of_states_mass_mₑ": 0.88, "effective_density_of_valence_states_at_300_K_per_cm3": 2.1e+19, "distance_to_the_next_valence_band_of_its_spin_eV": 0.15}, "structure": {"cell": {"a": 5.666, "c": 11.282}, "sites": [["Cu", "4d", 0, 0.5, 0.25], ["Co", "2a", 0, 0, 0], ["Sn", "2b", 0, 0, 0.5], ["Se", "8i", 0.2359, 0.2359, 0.1328]], "relaxed_in": "r²SCAN", "starting_structure": "a measured one from the Crystallography Open Database"}, "ground_state": {"method": "r²SCAN", "program": "dft", "energy_above_hull_meV_per_atom": 0, "magnetic_order": "antiferromagnetic"}, "notes_on_the_results": {"notes": ["The gap of these bands, 0.38 eV, is well under HSE06's, 1.04, but HSE06 can overstate the gaps of such compounds, so either may be the nearer.", "The real crystal may be a metal, without these band edges.", "The magnetic cell is twice as large as the crystal's primitive cell. That folds the bands, so the next band can be the same one, brought from another wavevector.", "The remaining notes are on the crystal's structure and ground state.", "Without a U, the gap in r²SCAN of a compound with moments on an open d shell can be several times too narrow."]}, "run_times": {"this_property": ["r²SCAN single point with band energies, 6 runs (16 atoms, 128 k-points, spin-polarised): from 4.2 min (bands at 46 k-points) to 9.3 min (bands at 280 k-points) on 16 vCPUs (Intel Xeon), summing to 34 min.", "BoltzTraP2, band interpolation and Boltzmann transport (16 atoms, 10 bands, 815 irreducible k-points): 27 s on 4 vCPUs (Intel Xeon).", "Together these used 9.1 vCPU-hours."]}}